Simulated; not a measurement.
{"material": "CaNi2Ge2", "structure_type": "space group I4/mmm", "space_group": "I4/mmm (139)", "method": "Plane-wave PAW DFT, on a perfect, fully ordered crystal. r²SCAN, PBEsol and RPBE each relaxed it at 0 K within its space group, and searched its primitive cell for a lower electronic or magnetic state. Each keeps its own lattice. The main method is r²SCAN, whose lattice and moments any further method takes, with no such search. Spin–orbit coupling is left out unless it's named. Each film or square line is a flawless single crystal at 295 K, with the bulk's bands, and with walls that are assumed to scatter every electron diffusely. Grain boundaries, liners, surface states and confinement are left out, so the narrowest widths only show that model's limit. It's solved in the relaxation-time approximation, in which each state takes the transport time of the nearest patch of the Fermi surface in the bulk's full Boltzmann solution for scattering by phonons. A mean is over 192 evenly spread orientations, as for long grains in series.", "lab_check": "This model passed its lab check on elemental metals' films. With diffuse faces the main method differed from 16 measured rises in resistivity of thin single-crystal films, of 6 elemental metals and nearly all from one laboratory, by 39% on average (12 too low), where our limit for passing is 50%, and gave about half of the one magnet's. It differed from 12 less certain values by a factor of 1.5 on average. An earlier study of this model missed a stricter limit on more films. Lines are unchecked. No compound has a firm check.", "conventional_cell_by_method": {"r²SCAN": {"a_A": 4.0483, "c_A": 9.9808}, "PBEsol": {"a_A": 4.028, "c_A": 9.9086}, "RPBE": {"a_A": 4.1449, "c_A": 10.1247}}, "primitive_cell_in_r²SCAN": {"vectors_A": [[-2.0241, 2.0241, 4.9904], [2.0241, -2.0241, 4.9904], [2.0241, 2.0241, -4.9904]], "fractional_sites": [["Ca", 0.0, 0.0, 0.0], ["Ni", 0.75, 0.25, 0.5], ["Ni", 0.25, 0.75, 0.5], ["Ge", 0.3681, 0.3681, 0.0], ["Ge", 0.6319, 0.6319, 0.0]]}, "largest_difference_from_a_fuller_solution_on_the_Cartesian_axes_at_5_to_20_nm_percent": {"r²SCAN": 1.1, "PBEsol": 1.1, "RPBE": 1.2}, "widths_nm": [2, 3, 4, 5, 7, 10, 15, 20, 30, 50], "mean_resistivity_uohm_cm": {"r²SCAN": {"bulk": 18.4, "film": [41.8, 34.5, 30.7, 28.3, 25.4, 23.2, 21.5, 20.7, 19.9, 19.3], "line": [67.8, 51.5, 43.1, 38.1, 32.3, 28.0, 24.6, 23.0, 21.4, 20.1]}, "PBEsol": {"bulk": 17.5, "film": [40.3, 33.2, 29.5, 27.1, 24.4, 22.2, 20.6, 19.7, 19.0, 18.3], "line": [65.7, 49.7, 41.6, 36.7, 31.1, 26.8, 23.6, 22.0, 20.4, 19.2]}, "RPBE": {"bulk": 20.6, "film": [44.5, 37.0, 33.1, 30.6, 27.7, 25.5, 23.7, 22.9, 22.1, 21.5], "line": [70.9, 54.2, 45.7, 40.5, 34.6, 30.2, 26.8, 25.2, 23.6, 22.3]}}, "least_and_most_of_the_orientations_tried_in_r²SCAN_uohm_cm": {"film": {"5 nm": [23.8, 30.9], "10 nm": [20.2, 24.5], "20 nm": [18.2, 21.7]}, "line": {"5 nm": [30.8, 40.3], "10 nm": [23.8, 28.9], "20 nm": [20.0, 23.7]}}, "by_top_face_in_r²SCAN_uohm_cm": {"(001), with the current along [100]": {"film": {"5 nm": 26.9, "10 nm": 23.4, "20 nm": 21.5}, "line": {"5 nm": 36.9, "10 nm": 28.1, "20 nm": 23.6}}, "(001), with the current at right angles to [100]": {"film": {"5 nm": 26.9, "10 nm": 23.4, "20 nm": 21.5}, "line": {"5 nm": 36.9, "10 nm": 28.1, "20 nm": 23.6}}, "(100), with the current along [010]": {"film": {"5 nm": 29.3, "10 nm": 24.2, "20 nm": 21.6}, "line": {"5 nm": 36.9, "10 nm": 28.1, "20 nm": 23.6}}, "(100), with the current at right angles to [010]": {"film": {"5 nm": 24.1, "10 nm": 20.3, "20 nm": 18.2}, "line": {"5 nm": 31.0, "10 nm": 23.9, "20 nm": 20.0}}, "(110), with the current along [1-10]": {"film": {"5 nm": 27.5, "10 nm": 23.4, "20 nm": 21.3}, "line": {"5 nm": 34.9, "10 nm": 27.2, "20 nm": 23.3}}, "(110), with the current at right angles to [1-10]": {"film": {"5 nm": 23.8, "10 nm": 20.2, "20 nm": 18.2}, "line": {"5 nm": 30.8, "10 nm": 23.8, "20 nm": 20.0}}, "(101), with the current along [010]": {"film": {"5 nm": 29.2, "10 nm": 24.2, "20 nm": 21.7}, "line": {"5 nm": 37.1, "10 nm": 28.2, "20 nm": 23.7}}, "(101), with the current at right angles to [010]": {"film": {"5 nm": 28.0, "10 nm": 22.2, "20 nm": 19.3}, "line": {"5 nm": 37.2, "10 nm": 26.4, "20 nm": 21.2}}, "(111), with the current along [1-10]": {"film": {"5 nm": 27.8, "10 nm": 23.5, "20 nm": 21.3}, "line": {"5 nm": 35.0, "10 nm": 27.3, "20 nm": 23.3}}, "(111), with the current at right angles to [1-10]": {"film": {"5 nm": 27.2, "10 nm": 21.6, "20 nm": 18.9}, "line": {"5 nm": 35.5, "10 nm": 25.5, "20 nm": 20.8}}}, "mean_resistivity_of_a_10_nm_line": {"range_across_methods_as_percent_of_their_mean": 12.0, "over_copper's_in_the_same_functional": {"r²SCAN": 3.44, "PBEsol": 3.34, "RPBE": 3.48}}, "mean_resistivity_of_a_5_nm_line": {"range_across_methods_as_percent_of_their_mean": 9.9, "over_copper's_in_the_same_functional": {"r²SCAN": 2.63, "PBEsol": 2.56, "RPBE": 2.63}}, "run_times": ["r²SCAN relaxation of the crystal, with a search for lower electronic states, in the DFT code (5 atoms): 900 s on 32 vCPUs (Intel Xeon).", "PBEsol relaxation of the crystal, with a search for lower electronic states, in the DFT code (5 atoms): 112 s on 32 vCPUs (AMD EPYC).", "RPBE relaxation of the crystal, with a search for lower electronic states, in the DFT code (5 atoms): 263 s on 32 vCPUs (AMD EPYC 9755).", "r²SCAN phonons and phonon-limited resistivity, in the DFT code (5 atoms): 140 s on one H100.", "PBEsol phonons and phonon-limited resistivity, in the DFT code (5 atoms): 1,540 s on 32 vCPUs (AMD EPYC 9755).", "RPBE phonons and phonon-limited resistivity, in the DFT code (5 atoms): 118 s on one H100."]}